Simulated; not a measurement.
{"formula": "Sn(HF2)F3", "space_group": "C2/c", "property": "electric field gradients and quadrupole couplings", "method": {"name": "r²SCAN+rVV10", "program": "dft", "known_error": "In our tests on 74 crystals, 83 quadrupole couplings of various elements lay typically 10% from the measured ones, and within 25% four times in five, though small ones can be far off."}, "notes": ["The gradients are for atoms at rest. Vzz is the tensor's principal value of largest size. A coupling is the size of eQVzz/h, for the isotope's tabulated quadrupole moment Q (Stone, IAEA, INDC(NDS)-0833, 2021). A site's number counts its element's sites in the structure's order.", "Spin–orbit coupling is left out, which can move the gradients at and beside Sn. In our tests it moved some heavy elements' by next to nothing, and Bi's in Bi₂Se₃ by over half.", "Our tests had no ²H.", "The remaining notes are on the crystal's structure and ground state.", "The gap of a halide in r²SCAN+rVV10 is typically 25 to 35% too narrow, by our tests."], "caution": "Some of these results are doubtful; see the notes after them.", "values": {"sites": {"Sn": {"Vzz_1e21_V_per_m2": -24.3, "asymmetry": 0.48}, "H": {"Vzz_1e21_V_per_m2": 0.85, "asymmetry": 0.3, "Vzz_axis": "towards a neighbouring F", "isotope": "2H", "quadrupole_coupling_size_MHz": 0.059, "highest_NQR_line_MHz": 0.049}, "F1": {"Vzz_1e21_V_per_m2": 14.6, "asymmetry": 0.37}, "F2": {"Vzz_1e21_V_per_m2": 12.6, "asymmetry": 0.8}, "F3": {"Vzz_1e21_V_per_m2": 15.9, "asymmetry": 0.01}}}, "structure": {"cell": {"a": 9.324, "b": 5.517, "c": 7.697, "beta": 121.61}, "sites": [["Sn", "4a", 0, 0, 0], ["H", "4e", 0, 0.3424, 0.25], ["F", "4e", 0, 0.868, 0.25], ["F", "8f", 0.0555, 0.3232, 0.4215], ["F", "8f", 0.2311, 0.0762, 0.1676]], "relaxed_in": "r²SCAN+rVV10", "starting_structure": "a calculated one from the Alexandria database"}, "ground_state": {"method": "r²SCAN+rVV10", "program": "dft", "energy_above_hull_meV_per_atom": 46, "magnetic_order": "none"}, "notes_on_the_results": {"notes": ["Where the asymmetry is near 1, Vzz's sign and axis say little."]}, "run_times": {"this_property": ["r²SCAN+rVV10 single point with electric field gradients (14 atoms, 240 k-points): 9 s on 16 vCPUs (Intel Xeon)."]}}